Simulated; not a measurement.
{"series": "A free film of HfO2, 6 layers of cations thick, with 4 in each, at its crystal's own lattice, with 2 × (H2O taken up) on each face of the cell, doped with 1 × (2 La for Hf and 1 O vacancy) in the cell", "what_changes": "the phase and its face", "about": "These values are gathered from the members' own records, and the series may have further members that aren't given here. A pair of members is compared in the methods that have both. The methods disagree on it if two put it in opposite orders, each by more than any stated margin, and it's otherwise too close to tell if one is within that margin. Signs are counted likewise. A percentage is null where the mean size is within the margin. Agreement between methods doesn't show that they're right.", "quantities": [{"quantity": "the segregation energy from the middle to the second layer, in eV for each atom of the first-named dopant", "methods_and_checks": ["Single points, in VASP unless another code is named, on r²SCAN+rVV10 structures that the learned potential PET-MAD searched, at 0 K with static nuclei. One-shot HSE06 is HSE06's energy and levels on r²SCAN+rVV10's orbitals, without self-consistency. Each member is in the lowest form that was found to keep its phase and its dopants' depth, and their sites in those needn't be alike. r²SCAN+rVV10's segregation energies, against 4 estimated from annealed surfaces (Y in ZrO2 and Al2O3, Ca in MgO and Mg in Al2O3): 143% off on average (our mark is 50%), and 3 are too large in size; 4 of 4 have the right sign. This missed our marks. Their trends across dopants, and the solution energies, are unchecked. A search with twice the effort, from another seed, found a lower form, by over 0.05 eV a cell, in 3 of 35 of the dopants' depths that keep their phase. The largest gain was 1.05 eV a cell, or 70% of their mean solution energy."], "members": [{"member": "monoclinic (P2₁/c), (-111)", "note": "Its record lists doubts.", "r²SCAN+rVV10": -0.146, "r²SCAN": -0.17, "PBEsol": -0.21, "LDA": -0.233, "one-shot HSE06": -0.227}, {"member": "tetragonal (P4₂/nmc), (101)", "note": "The film leaves its phase with the dopants in the top layer, so no value here counts from that. The undoped film may have such a lower form too, whether or not its own record has found one, so this doesn't show that the dopants cause it.", "r²SCAN+rVV10": -0.089, "r²SCAN": -0.129, "PBEsol": 0.028, "LDA": 0.16, "one-shot HSE06": -0.121}], "agreement": {"margin": 0.03, "all methods": {"on_each_member's_sign": {"agree": 1, "disagree": 1}, "on_each_pair's_order": {"agree": 1, "disagree": 0}}, "r²SCAN against r²SCAN+rVV10": {"on_each_member's_sign": {"agree": 2, "disagree": 0}, "on_each_pair's_order": {"agree": 1, "disagree": 0}, "mean_difference": -0.032, "mean_absolute_difference_as_percent_of_the_mean_size": 27.2, "mean_absolute_difference_in_changes_between_members_as_percent_of_their_mean_size": 28.1}, "PBEsol against r²SCAN+rVV10": {"on_each_member's_sign": {"agree": 1, "disagree": 0, "too_close_to_tell": 1}, "on_each_pair's_order": {"agree": 1, "disagree": 0}, "mean_difference": 0.0265, "mean_absolute_difference_as_percent_of_the_mean_size": 77.0, "mean_absolute_difference_in_changes_between_members_as_percent_of_their_mean_size": 317.5}, "LDA against r²SCAN+rVV10": {"on_each_member's_sign": {"agree": 1, "disagree": 1}, "on_each_pair's_order": {"agree": 1, "disagree": 0}, "mean_difference": 0.081, "mean_absolute_difference_as_percent_of_the_mean_size": 143.0, "mean_absolute_difference_in_changes_between_members_as_percent_of_their_mean_size": 589.5}, "one-shot HSE06 against r²SCAN+rVV10": {"on_each_member's_sign": {"agree": 2, "disagree": 0}, "on_each_pair's_order": {"agree": 1, "disagree": 0}, "mean_difference": -0.0565, "mean_absolute_difference_as_percent_of_the_mean_size": 48.1, "mean_absolute_difference_in_changes_between_members_as_percent_of_their_mean_size": 86.0}}}, {"quantity": "the solution energy in the middle, against the dopants' and the host's own compounds, in eV for each atom of the first-named dopant", "methods_and_checks": ["Single points, in VASP unless another code is named, on r²SCAN+rVV10 structures that the learned potential PET-MAD searched, at 0 K with static nuclei. One-shot HSE06 is HSE06's energy and levels on r²SCAN+rVV10's orbitals, without self-consistency. Each member is in the lowest form that was found to keep its phase and its dopants' depth, and their sites in those needn't be alike. r²SCAN+rVV10's segregation energies, against 4 estimated from annealed surfaces (Y in ZrO2 and Al2O3, Ca in MgO and Mg in Al2O3): 143% off on average (our mark is 50%), and 3 are too large in size; 4 of 4 have the right sign. This missed our marks. Their trends across dopants, and the solution energies, are unchecked. A search with twice the effort, from another seed, found a lower form, by over 0.05 eV a cell, in 3 of 35 of the dopants' depths that keep their phase. The largest gain was 1.05 eV a cell, or 70% of their mean solution energy."], "members": [{"member": "monoclinic (P2₁/c), (-111)", "note": "Its record lists doubts.", "r²SCAN+rVV10": 1.065, "r²SCAN": 1.093, "PBEsol": 0.961, "LDA": 0.882, "one-shot HSE06": 1.061}, {"member": "tetragonal (P4₂/nmc), (101)", "note": "The film leaves its phase with the dopants in the top layer, so no value here counts from that. The undoped film may have such a lower form too, whether or not its own record has found one, so this doesn't show that the dopants cause it.", "r²SCAN+rVV10": -0.048, "r²SCAN": -0.106, "PBEsol": -0.176, "LDA": -0.168, "one-shot HSE06": -0.192}], "agreement": {"margin": 0.03, "all methods": {"on_each_member's_sign": {"agree": 2, "disagree": 0}, "on_each_pair's_order": {"agree": 1, "disagree": 0}}, "r²SCAN against r²SCAN+rVV10": {"on_each_member's_sign": {"agree": 2, "disagree": 0}, "on_each_pair's_order": {"agree": 1, "disagree": 0}, "mean_difference": -0.015, "mean_absolute_difference_as_percent_of_the_mean_size": 7.7, "mean_absolute_difference_in_changes_between_members_as_percent_of_their_mean_size": 7.7}, "PBEsol against r²SCAN+rVV10": {"on_each_member's_sign": {"agree": 2, "disagree": 0}, "on_each_pair's_order": {"agree": 1, "disagree": 0}, "mean_difference": -0.116, "mean_absolute_difference_as_percent_of_the_mean_size": 20.8, "mean_absolute_difference_in_changes_between_members_as_percent_of_their_mean_size": 2.2}, "LDA against r²SCAN+rVV10": {"on_each_member's_sign": {"agree": 2, "disagree": 0}, "on_each_pair's_order": {"agree": 1, "disagree": 0}, "mean_difference": -0.151, "mean_absolute_difference_as_percent_of_the_mean_size": 27.2, "mean_absolute_difference_in_changes_between_members_as_percent_of_their_mean_size": 5.7}, "one-shot HSE06 against r²SCAN+rVV10": {"on_each_member's_sign": {"agree": 2, "disagree": 0}, "on_each_pair's_order": {"agree": 1, "disagree": 0}, "mean_difference": -0.074, "mean_absolute_difference_as_percent_of_the_mean_size": 13.3, "mean_absolute_difference_in_changes_between_members_as_percent_of_their_mean_size": 12.6}}}]}